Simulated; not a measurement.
{"formula": "La4RuAg3", "space_group": "P4/mmm", "property": "Bader charges", "method": {"name": "r²SCAN, with Bader's analysis of the density", "program": "our DFT code", "known_error": "In our tests on over 100 crystals, our DFT code's and VASP's mean charges of an element differed by 0.01 e in the median, and by about 0.3 e at most, in perchlorates, where our DFT code's match a calculation with all the electrons."}, "notes": ["Sites are numbered by element in the order of the structure's list, and are given only where an element's atoms differ by 0.05 e or more.", "A Bader charge is not an oxidation state: in a salt it's usually smaller, and in an alloy it also counts how the atoms share the space.", "Our own script averages the atoms' charges, and gives any maximum of the density on a bond between two like atoms of a non-metal or metalloid to those atoms.", "Electrons between the atoms, as in an electride, count as an atom's unless the density has a maximum there."], "caution": "The crystal's structure or ground state is in some doubt; see the notes after the results.", "structure": {"cell": {"a": 3.653, "c": 15.759}, "sites": [["La", "2g", 0, 0, 0.1077], ["La", "2g", 0, 0, 0.3703], ["Ru", "1c", 0.5, 0.5, 0], ["Ag", "1d", 0.5, 0.5, 0.5], ["Ag", "2h", 0.5, 0.5, 0.2437]], "relaxed_in": "r²SCAN", "starting_structure": "a calculated one from the Alexandria database"}, "values": {"mean_charges_e": {"La": 1.25, "Ru": -1.52, "Ag": -1.16}, "charges_of_unlike_sites_e": {"Ag1": -1.26, "Ag2": -1.12}, "mean_basin_volumes_Å3": {"La": 23.8, "Ru": 26.9, "Ag": 29.4}}, "ground_state": {"method": "r²SCAN", "program": "our DFT code", "energy_above_hull_meV_per_atom": 68, "magnetic_order": "antiferromagnetic", "kind_of_order_is_decided_in_this_method": false}, "notes_on_the_results": {"notes": ["The remaining notes are on the crystal's structure and ground state.", "The magnetic order is undecided, since the lowest states are too close to rank with confidence. DFT often gives a metal weak moments that the real one lacks, so this one's may not be real.", "The ground state leaves out spin–orbit coupling, which is strong on Ru, and can change or remove the moments, and with them the order and any gap."]}, "run_times": {"this_property": ["Our DFT code, r²SCAN single point with Bader charges (16 atoms, 200 k-points, spin-polarised): 71 s on 16 vCPUs (AMD EPYC)."]}}